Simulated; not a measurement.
{"formula": "Ba3Au2", "space_group": "R-3", "property": "Bader charges", "method": {"name": "r²SCAN, with Bader's analysis of the density", "program": "our DFT code", "known_error": "In our tests on over 100 crystals, our DFT code's and VASP's mean charges of an element differed by 0.01 e in the median, and by about 0.3 e at most, in perchlorates, where our DFT code's match a calculation with all the electrons."}, "notes": ["A Bader charge is not an oxidation state: in a salt it's usually smaller, and in an alloy it also counts how the atoms share the space.", "Our own script averages the atoms' charges, and gives any maximum of the density on a bond between two like atoms of a non-metal or metalloid to those atoms.", "The values leave out spin–orbit coupling."], "caution": "Some of these results are doubtful; see the notes after them.", "values": {"mean_charges_e": null}, "structure": {"cell": {"a": 10.064, "c": 19.551}, "sites": [["Ba", "3a", 0, 0, 0], ["Ba", "6c", 0, 0, 0.1972], ["Ba", "18f", 0.0059, 0.2634, 0.5918], ["Au", "18f", 0.0217, 0.6168, 0.5715]], "relaxed_in": "r²SCAN", "starting_structure": "a calculated one from the Materials Project"}, "ground_state": {"method": "r²SCAN", "program": "our DFT code", "energy_above_hull_meV_per_atom": 0, "magnetic_order": "ferromagnetic", "kind_of_order_is_decided_in_this_method": false}, "notes_on_the_results": {"notes": ["A run for this analysis departs from the ground state's: a moment differs by 0.16 μB. So one of the two isn't converged, or they are in different states. For that reason its figures, which follow, don't count as the crystal's values.", "Bader charges, in e, as each element's mean: Ba +1.04 and Au −1.54.", "The density has maxima away from the nuclei, whose 0.03 electrons per formula unit belong to no atom.", "The atoms' regions have mean volumes, in Å³, of: Ba 34.5 and Au 43.0.", "The remaining notes are on the crystal's structure and ground state.", "The magnetic order is undecided, since the lowest states are too close to rank with confidence. DFT often gives a metal weak moments that the real one lacks, so this one's may not be real.", "The moments vanish in a run with spin–orbit coupling, so the magnetic order that is given may exist only without it."]}, "run_times": {"this_property": ["Our DFT code, r²SCAN single point with Bader charges (15 atoms, 162 k-points, spin-polarised): 96 s on 16 vCPUs (AMD EPYC)."]}}